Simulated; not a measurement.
{"formula": "SrZn(AsO4)(OH)", "space_group": "P2_12_12_1", "property": "infrared spectrum", "method": {"name": "r²SCAN, from the harmonic vibrations at Γ and the Born charges", "program": "dft", "known_error": "In our tests of r²SCAN on 200 measured infrared and Raman lines of 41 crystals, half of the frequencies were within 1.6% and nine in ten within 7%, soft ones worst, but no intensity was compared with a measurement."}, "notes": ["By symmetry, the optical modes are 27A, seen in Raman spectra alone; and 26B1 + 26B2 + 26B3, seen in both Raman and infrared spectra.", "Only a few kinds of bond are examined in naming a mode's motion, so it may also stretch others.", "The lines are at their harmonic, transverse frequencies. Stability away from Γ wasn't calculated. Intensities are areas, averaged over directions and for a mole of the formula as it's written. A relative one has the largest as 100, and is null where symmetry forbids the line. Brackets give the direction of the field that is absorbed. Only the main shares of the kinetic energy are given.", "Harmonic stretches of bonds to H lie several per cent above the real ones.", "The remaining notes are on the crystal's structure and ground state.", "The gap in r²SCAN is typically 20 to 30% too narrow, by our tests."], "structure": {"cell": {"a": 6.035, "b": 7.656, "c": 9.276}, "sites": [["Sr", "4a", 0.0278, 0.1341, 0.1687], ["Zn", "4a", 0.2345, 0.268, 0.5094], ["H", "4a", 0.0144, 0.0031, 0.4917], ["As", "4a", 0.0136, 0.6217, 0.6841], ["O", "4a", 0.005, 0.1115, 0.4365], ["O", "4a", 0.0096, 0.9462, 0.9293], ["O", "4a", 0.0671, 0.7917, 0.5728], ["O", "4a", 0.2288, 0.1457, 0.725], ["O", "4a", 0.2392, 0.6078, 0.7931]], "relaxed_in": "r²SCAN", "starting_structure": "a calculated one from the Materials Project"}, "values": {"infrared_active_lines": 78, "strongest_line_cm-1": 3490, "its_intensity_km_per_mol": 1107, "total_intensity_km_per_mol": 5419, "highest_polar_longitudinal_frequency_cm-1": 3514, "lines": [{"frequency_cm-1": 63, "symmetry": "A", "relative_intensity": null, "raman_active": true, "kinetic_energy": "Zn 58%, Sr 16%"}, {"frequency_cm-1": 67, "symmetry": "B3 (∥ a)", "relative_intensity": 0, "raman_active": true, "kinetic_energy": "Zn 74%"}, {"frequency_cm-1": 79, "symmetry": "B1 (∥ c)", "relative_intensity": 0, "raman_active": true, "kinetic_energy": "Sr 53%, As 21%, O 16%"}, {"frequency_cm-1": 84, "symmetry": "A", "relative_intensity": null, "raman_active": true, "kinetic_energy": "Zn 35%, Sr 33%, As 16%"}, {"frequency_cm-1": 87, "symmetry": "B1 (∥ c)", "relative_intensity": 1, "raman_active": true, "kinetic_energy": "Sr 38%, Zn 37%"}, {"frequency_cm-1": 90, "symmetry": "B3 (∥ a)", "relative_intensity": 0, "raman_active": true, "kinetic_energy": "Zn 84%"}, {"frequency_cm-1": 91, "symmetry": "B2 (∥ b)", "relative_intensity": 0, "raman_active": true, "kinetic_energy": "Sr 45%, Zn 24%, O 16%"}, {"frequency_cm-1": 92, "symmetry": "A", "relative_intensity": null, "raman_active": true, "kinetic_energy": "Zn 83%"}, {"frequency_cm-1": 107, "symmetry": "A", "relative_intensity": null, "raman_active": true, "kinetic_energy": "Sr 78%"}, {"frequency_cm-1": 113, "symmetry": "A", "relative_intensity": null, "raman_active": true, "kinetic_energy": "Zn 54%, O 22%"}, {"frequency_cm-1": 116, "symmetry": "B2 (∥ b)", "relative_intensity": 0, "raman_active": true, "kinetic_energy": "Sr 90%"}, {"frequency_cm-1": 116, "symmetry": "A", "relative_intensity": null, "raman_active": true, "kinetic_energy": "Sr 44%, O 24%, As 19%"}, {"frequency_cm-1": 119, "symmetry": "B1 (∥ c)", "relative_intensity": 3, "raman_active": true, "kinetic_energy": "Zn 57%, Sr 19%"}, {"frequency_cm-1": 121, "symmetry": "B3 (∥ a)", "relative_intensity": 0, "raman_active": true, "kinetic_energy": "Zn 51%, O 25%, Sr 16%"}, {"frequency_cm-1": 123, "symmetry": "B2 (∥ b)", "relative_intensity": 0, "raman_active": true, "kinetic_energy": "Sr 34%, Zn 31%, O 17%"}, {"frequency_cm-1": 136, "symmetry": "A", "relative_intensity": null, "raman_active": true, "kinetic_energy": "O 59%, As 29%"}, {"frequency_cm-1": 136, "symmetry": "B3 (∥ a)", "relative_intensity": 0, "raman_active": true, "kinetic_energy": "Sr 46%, As 30%, O 20%"}, {"frequency_cm-1": 139, "symmetry": "B2 (∥ b)", "relative_intensity": 5, "raman_active": true, "kinetic_energy": "Zn 66%, O 17%"}, {"frequency_cm-1": 146, "symmetry": "B3 (∥ a)", "relative_intensity": 2, "raman_active": true, "kinetic_energy": "Sr 80%"}, {"frequency_cm-1": 150, "symmetry": "B2 (∥ b)", "relative_intensity": 3, "raman_active": true, "kinetic_energy": "As 33%, Sr 32%, O 28%", "motion": "shifts AsO₄ groups"}, {"frequency_cm-1": 152, "symmetry": "B1 (∥ c)", "relative_intensity": 0, "raman_active": true, "kinetic_energy": "As 39%, O 37%", "motion": "shifts AsO₄ groups"}, {"frequency_cm-1": 157, "symmetry": "B3 (∥ a)", "relative_intensity": 3, "raman_active": true, "kinetic_energy": "O 31%, As 30%, Zn 21%"}, {"frequency_cm-1": 158, "symmetry": "A", "relative_intensity": null, "raman_active": true, "kinetic_energy": "Sr 36%, As 28%, O 25%"}, {"frequency_cm-1": 159, "symmetry": "B1 (∥ c)", "relative_intensity": 3, "raman_active": true, "kinetic_energy": "Sr 41%, Zn 40%"}, {"frequency_cm-1": 164, "symmetry": "B2 (∥ b)", "relative_intensity": 7, "raman_active": true, "kinetic_energy": "As 42%, O 29%, Zn 16%", "motion": "shifts AsO₄ groups"}, {"frequency_cm-1": 170, "symmetry": "B3 (∥ a)", "relative_intensity": 8, "raman_active": true, "kinetic_energy": "Sr 49%, O 33%, As 15%"}, {"frequency_cm-1": 176, "symmetry": "B1 (∥ c)", "relative_intensity": 0, "raman_active": true, "kinetic_energy": "O 35%, Sr 28%, As 26%"}, {"frequency_cm-1": 176, "symmetry": "A", "relative_intensity": null, "raman_active": true, "kinetic_energy": "Sr 51%, O 25%, As 23%"}, {"frequency_cm-1": 181, "symmetry": "B3 (∥ a)", "relative_intensity": 6, "raman_active": true, "kinetic_energy": "O 38%, As 29%, Sr 28%"}, {"frequency_cm-1": 182, "symmetry": "B1 (∥ c)", "relative_intensity": 22, "raman_active": true, "kinetic_energy": "O 33%, Sr 33%, As 26%"}, {"frequency_cm-1": 187, "symmetry": "B2 (∥ b)", "relative_intensity": 0, "raman_active": true, "kinetic_energy": "O 54%, Sr 25%"}, {"frequency_cm-1": 191, "symmetry": "A", "relative_intensity": null, "raman_active": true, "kinetic_energy": "O 73%, As 23%", "motion": "turns AsO₄ groups"}, {"frequency_cm-1": 195, "symmetry": "B3 (∥ a)", "relative_intensity": 0, "raman_active": true, "kinetic_energy": "O 80%", "motion": "turns AsO₄ groups"}, {"frequency_cm-1": 196, "symmetry": "B1 (∥ c)", "relative_intensity": 0, "raman_active": true, "kinetic_energy": "O 78%", "motion": "turns AsO₄ groups"}, {"frequency_cm-1": 207, "symmetry": "B2 (∥ b)", "relative_intensity": 0, "raman_active": true, "kinetic_energy": "O 52%, Zn 25%"}, {"frequency_cm-1": 215, "symmetry": "B2 (∥ b)", "relative_intensity": 0, "raman_active": true, "kinetic_energy": "O 58%, Zn 35%"}, {"frequency_cm-1": 219, "symmetry": "B3 (∥ a)", "relative_intensity": 2, "raman_active": true, "kinetic_energy": "O 77%", "motion": "turns AsO₄ groups"}, {"frequency_cm-1": 223, "symmetry": "B1 (∥ c)", "relative_intensity": 1, "raman_active": true, "kinetic_energy": "Zn 50%, Sr 27%, O 20%"}, {"frequency_cm-1": 228, "symmetry": "B2 (∥ b)", "relative_intensity": 0, "raman_active": true, "kinetic_energy": "O 78%", "motion": "turns AsO₄ groups"}, {"frequency_cm-1": 230, "symmetry": "B1 (∥ c)", "relative_intensity": 1, "raman_active": true, "kinetic_energy": "O 94%", "motion": "turns AsO₄ groups"}, {"frequency_cm-1": 232, "symmetry": "A", "relative_intensity": null, "raman_active": true, "kinetic_energy": "O 91%", "motion": "turns AsO₄ groups"}, {"frequency_cm-1": 258, "symmetry": "B2 (∥ b)", "relative_intensity": 2, "raman_active": true, "kinetic_energy": "O 84%", "motion": "turns AsO₄ groups"}, {"frequency_cm-1": 262, "symmetry": "A", "relative_intensity": null, "raman_active": true, "kinetic_energy": "O 92%", "motion": "turns AsO₄ groups"}, {"frequency_cm-1": 263, "symmetry": "B1 (∥ c)", "relative_intensity": 2, "raman_active": true, "kinetic_energy": "O 90%", "motion": "turns AsO₄ groups"}, {"frequency_cm-1": 281, "symmetry": "B3 (∥ a)", "relative_intensity": 0, "raman_active": true, "kinetic_energy": "O 97%", "motion": "turns AsO₄ groups"}, {"frequency_cm-1": 312, "symmetry": "A", "relative_intensity": null, "raman_active": true, "kinetic_energy": "O 93%"}, {"frequency_cm-1": 321, "symmetry": "B2 (∥ b)", "relative_intensity": 1, "raman_active": true, "kinetic_energy": "O 84%", "motion": "shifts OH groups"}, {"frequency_cm-1": 325, "symmetry": "B1 (∥ c)", "relative_intensity": 4, "raman_active": true, "kinetic_energy": "O 95%", "motion": "bends AsO₄ groups"}, {"frequency_cm-1": 326, "symmetry": "B3 (∥ a)", "relative_intensity": 0, "raman_active": true, "kinetic_energy": "O 91%"}, {"frequency_cm-1": 333, "symmetry": "B3 (∥ a)", "relative_intensity": 0, "raman_active": true, "kinetic_energy": "O 91%", "motion": "bends AsO₄ groups"}, {"frequency_cm-1": 341, "symmetry": "A", "relative_intensity": null, "raman_active": true, "kinetic_energy": "O 90%", "motion": "bends AsO₄ groups"}, {"frequency_cm-1": 347, "symmetry": "B2 (∥ b)", "relative_intensity": 3, "raman_active": true, "kinetic_energy": "O 95%", "motion": "bends AsO₄ groups"}, {"frequency_cm-1": 353, "symmetry": "A", "relative_intensity": null, "raman_active": true, "kinetic_energy": "O 88%", "motion": "bends AsO₄ groups"}, {"frequency_cm-1": 355, "symmetry": "B1 (∥ c)", "relative_intensity": 4, "raman_active": true, "kinetic_energy": "O 89%", "motion": "bends AsO₄ groups"}, {"frequency_cm-1": 357, "symmetry": "B2 (∥ b)", "relative_intensity": 23, "raman_active": true, "kinetic_energy": "O 79%, As 19%", "motion": "bends AsO₄ groups"}, {"frequency_cm-1": 373, "symmetry": "B3 (∥ a)", "relative_intensity": 0, "raman_active": true, "kinetic_energy": "O 91%", "motion": "bends AsO₄ groups"}, {"frequency_cm-1": 377, "symmetry": "A", "relative_intensity": null, "raman_active": true, "kinetic_energy": "O 92%", "motion": "bends AsO₄ groups"}, {"frequency_cm-1": 378, "symmetry": "B1 (∥ c)", "relative_intensity": 13, "raman_active": true, "kinetic_energy": "O 83%", "motion": "bends AsO₄ groups"}, {"frequency_cm-1": 383, "symmetry": "B2 (∥ b)", "relative_intensity": 3, "raman_active": true, "kinetic_energy": "O 91%", "motion": "bends AsO₄ groups"}, {"frequency_cm-1": 392, "symmetry": "B1 (∥ c)", "relative_intensity": 7, "raman_active": true, "kinetic_energy": "O 83%", "motion": "bends AsO₄ groups"}, {"frequency_cm-1": 403, "symmetry": "B2 (∥ b)", "relative_intensity": 0, "raman_active": true, "kinetic_energy": "O 86%", "motion": "bends AsO₄ groups"}, {"frequency_cm-1": 405, "symmetry": "B3 (∥ a)", "relative_intensity": 6, "raman_active": true, "kinetic_energy": "O 90%", "motion": "shifts OH groups"}, {"frequency_cm-1": 407, "symmetry": "A", "relative_intensity": null, "raman_active": true, "kinetic_energy": "O 83%", "motion": "bends AsO₄ groups"}, {"frequency_cm-1": 411, "symmetry": "B1 (∥ c)", "relative_intensity": 0, "raman_active": true, "kinetic_energy": "O 81%, As 17%", "motion": "bends AsO₄ groups"}, {"frequency_cm-1": 415, "symmetry": "B3 (∥ a)", "relative_intensity": 18, "raman_active": true, "kinetic_energy": "O 82%", "motion": "bends AsO₄ groups"}, {"frequency_cm-1": 415, "symmetry": "A", "relative_intensity": null, "raman_active": true, "kinetic_energy": "O 83%", "motion": "bends AsO₄ groups"}, {"frequency_cm-1": 435, "symmetry": "B3 (∥ a)", "relative_intensity": 0, "raman_active": true, "kinetic_energy": "O 89%", "motion": "bends AsO₄ groups"}, {"frequency_cm-1": 440, "symmetry": "B2 (∥ b)", "relative_intensity": 0, "raman_active": true, "kinetic_energy": "O 83%", "motion": "bends AsO₄ groups"}, {"frequency_cm-1": 443, "symmetry": "A", "relative_intensity": null, "raman_active": true, "kinetic_energy": "O 85%", "motion": "bends AsO₄ groups"}, {"frequency_cm-1": 449, "symmetry": "B3 (∥ a)", "relative_intensity": 3, "raman_active": true, "kinetic_energy": "O 84%", "motion": "bends AsO₄ groups"}, {"frequency_cm-1": 452, "symmetry": "B1 (∥ c)", "relative_intensity": 2, "raman_active": true, "kinetic_energy": "O 82%", "motion": "bends AsO₄ groups"}, {"frequency_cm-1": 469, "symmetry": "B1 (∥ c)", "relative_intensity": 0, "raman_active": true, "kinetic_energy": "O 90%", "motion": "shifts OH groups"}, {"frequency_cm-1": 479, "symmetry": "B2 (∥ b)", "relative_intensity": 0, "raman_active": true, "kinetic_energy": "O 89%", "motion": "shifts OH groups"}, {"frequency_cm-1": 505, "symmetry": "B2 (∥ b)", "relative_intensity": 6, "raman_active": true, "kinetic_energy": "O 71%, Zn 26%", "motion": "shifts OH groups"}, {"frequency_cm-1": 506, "symmetry": "B1 (∥ c)", "relative_intensity": 0, "raman_active": true, "kinetic_energy": "O 74%, Zn 24%", "motion": "shifts OH groups"}, {"frequency_cm-1": 517, "symmetry": "A", "relative_intensity": null, "raman_active": true, "kinetic_energy": "O 77%, Zn 19%", "motion": "shifts OH groups"}, {"frequency_cm-1": 518, "symmetry": "B3 (∥ a)", "relative_intensity": 5, "raman_active": true, "kinetic_energy": "O 78%, Zn 18%", "motion": "shifts OH groups"}, {"frequency_cm-1": 750, "symmetry": "A", "relative_intensity": null, "raman_active": true, "kinetic_energy": "O 82%, As 18%", "motion": "stretches As–O antisymmetrically"}, {"frequency_cm-1": 754, "symmetry": "B2 (∥ b)", "relative_intensity": 43, "raman_active": true, "kinetic_energy": "O 84%, As 16%", "motion": "stretches As–O antisymmetrically"}, {"frequency_cm-1": 757, "symmetry": "B1 (∥ c)", "relative_intensity": 23, "raman_active": true, "kinetic_energy": "O 79%, As 20%", "motion": "stretches As–O antisymmetrically"}, {"frequency_cm-1": 772, "symmetry": "B3 (∥ a)", "relative_intensity": 14, "raman_active": true, "kinetic_energy": "O 80%, As 19%", "motion": "stretches As–O antisymmetrically"}, {"frequency_cm-1": 773, "symmetry": "A", "relative_intensity": null, "raman_active": true, "kinetic_energy": "O 78%, As 20%", "motion": "stretches As–O antisymmetrically"}, {"frequency_cm-1": 777, "symmetry": "B3 (∥ a)", "relative_intensity": 27, "raman_active": true, "kinetic_energy": "O 84%", "motion": "stretches As–O"}, {"frequency_cm-1": 782, "symmetry": "B1 (∥ c)", "relative_intensity": 9, "raman_active": true, "kinetic_energy": "O 88%", "motion": "stretches As–O"}, {"frequency_cm-1": 783, "symmetry": "B2 (∥ b)", "relative_intensity": 0, "raman_active": true, "kinetic_energy": "O 82%, As 17%", "motion": "stretches As–O antisymmetrically"}, {"frequency_cm-1": 783, "symmetry": "B1 (∥ c)", "relative_intensity": 15, "raman_active": true, "kinetic_energy": "O 81%, As 18%", "motion": "stretches As–O antisymmetrically"}, {"frequency_cm-1": 788, "symmetry": "B2 (∥ b)", "relative_intensity": 0, "raman_active": true, "kinetic_energy": "O 77%, As 15%", "motion": "stretches As–O antisymmetrically"}, {"frequency_cm-1": 789, "symmetry": "A", "relative_intensity": null, "raman_active": true, "kinetic_energy": "O 86%", "motion": "stretches As–O"}, {"frequency_cm-1": 805, "symmetry": "B3 (∥ a)", "relative_intensity": 6, "raman_active": true, "kinetic_energy": "O 91%", "motion": "stretches As–O"}, {"frequency_cm-1": 808, "symmetry": "A", "relative_intensity": null, "raman_active": true, "kinetic_energy": "O 92%", "motion": "stretches As–O"}, {"frequency_cm-1": 813, "symmetry": "B2 (∥ b)", "relative_intensity": 11, "raman_active": true, "kinetic_energy": "O 90%", "motion": "stretches As–O"}, {"frequency_cm-1": 820, "symmetry": "B1 (∥ c)", "relative_intensity": 11, "raman_active": true, "kinetic_energy": "O 88%", "motion": "stretches As–O"}, {"frequency_cm-1": 840, "symmetry": "B3 (∥ a)", "relative_intensity": 0, "raman_active": true, "kinetic_energy": "O 77%, As 20%", "motion": "stretches As–O antisymmetrically"}, {"frequency_cm-1": 882, "symmetry": "A", "relative_intensity": null, "raman_active": true, "kinetic_energy": "H 92%", "motion": "turns OH groups"}, {"frequency_cm-1": 886, "symmetry": "B1 (∥ c)", "relative_intensity": 7, "raman_active": true, "kinetic_energy": "H 93%", "motion": "turns OH groups"}, {"frequency_cm-1": 897, "symmetry": "B3 (∥ a)", "relative_intensity": 1, "raman_active": true, "kinetic_energy": "H 91%", "motion": "turns OH groups"}, {"frequency_cm-1": 905, "symmetry": "B2 (∥ b)", "relative_intensity": 3, "raman_active": true, "kinetic_energy": "H 83%", "motion": "turns OH groups"}, {"frequency_cm-1": 987, "symmetry": "B2 (∥ b)", "relative_intensity": 0, "raman_active": true, "kinetic_energy": "H 95%", "motion": "turns OH groups"}, {"frequency_cm-1": 988, "symmetry": "B1 (∥ c)", "relative_intensity": 0, "raman_active": true, "kinetic_energy": "H 95%", "motion": "turns OH groups"}, {"frequency_cm-1": 991, "symmetry": "B3 (∥ a)", "relative_intensity": 13, "raman_active": true, "kinetic_energy": "H 94%", "motion": "turns OH groups"}, {"frequency_cm-1": 996, "symmetry": "A", "relative_intensity": null, "raman_active": true, "kinetic_energy": "H 94%", "motion": "turns OH groups"}, {"frequency_cm-1": 3487, "symmetry": "B1 (∥ c)", "relative_intensity": 25, "raman_active": true, "kinetic_energy": "H 94%", "motion": "stretches O–H"}, {"frequency_cm-1": 3490, "symmetry": "A", "relative_intensity": null, "raman_active": true, "kinetic_energy": "H 94%", "motion": "stretches O–H"}, {"frequency_cm-1": 3490, "symmetry": "B2 (∥ b)", "relative_intensity": 100, "raman_active": true, "kinetic_energy": "H 94%", "motion": "stretches O–H"}, {"frequency_cm-1": 3494, "symmetry": "B3 (∥ a)", "relative_intensity": 0, "raman_active": true, "kinetic_energy": "H 94%", "motion": "stretches O–H"}]}, "ground_state": {"method": "r²SCAN", "program": "dft", "energy_above_hull_meV_per_atom": 0, "magnetic_order": "none"}, "notes_on_the_results": {"notes": ["The Born charges, as means over directions and each element's atoms, are 2.51 for Sr, 2.35 for Zn, 0.59 for H, 3.37 for As and −1.76 for O. A line's dipole needn't follow from the mean Born charges, since their principal values run from 0.27 to 1.14 for H and from −2.74 to −1.27 for O."]}, "run_times": {"this_property": ["r²SCAN DFPT Γ-point phonons, permittivity and Born charges with their ground state (36 atoms, 24 k-points, further k-points of its own for the field's response): 3.8 min on 16 vCPUs (Intel Xeon)."]}}